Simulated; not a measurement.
{"formula": "IrF3", "space_group": "R-3c", "property": "point defect", "of": {"defect": "Cl on F's site"}, "method": {"name": "DD-RSH-CAM supercell at one k-point, with the atoms held where r²SCAN left them after a search in PBEsol, and corrected for its size", "program": "VASP 6.6.1, with our DFT code for the band gap and the permittivities, and pydefect 0.10.1 for the correction"}, "notes": ["Charges from +2 to −2 were calculated, in a supercell of 64 atoms whose images lie 9.9 Å apart. There, at one mean-value k-point, away from Γ, VASP relaxed 14 defect structures with PBEsol, and then, with r²SCAN, the best at each charge that the defect held. A relaxation stops, often at its first step in the second functional, once it is predicted to gain under 4 meV more in the first or 8 meV in the second, and that gain is counted. One that runs out of steps may have up to 50 meV left. The size correction (after Kumagai and Oba) uses a static permittivity of 5.6 to 6.2 by axis.", "An electron that might trap itself beside it wasn't sought. Only the nearest neighbours are listed, so longer bonds may be left out.", "The remaining notes are on the crystal's structure and ground state.", "In our tests on compounds of Rh, Ir, Pd, Pt or Au with oxygen or a halogen, the gap in r²SCAN was typically 30 to 50% narrower than HSE06's, which may itself be too wide."], "values": {"host_band_gap_eV": 4.94, "stable_charges": [0], "transition_levels": []}, "structure": {"cell": {"a": 4.94, "c": 13.723}, "sites": [["Ir", "6b", 0, 0, 0], ["F", "18e", 0.3301, 0, 0.25]], "relaxed_in": "r²SCAN", "starting_structure": "a measured one from the Crystallography Open Database"}, "ground_state": {"method": "r²SCAN", "program": "our DFT code", "energy_above_hull_meV_per_atom": 0, "magnetic_order": "none"}, "notes_on_the_results": {"notes": ["VASP then ran DD-RSH-CAM on one of the defect's structures and on the perfect cell, with the atoms held. Those are the states that were stable in r²SCAN or might become so, and the hybrid hasn't tested any other charge. The valence-band top is the perfect cell's highest level, moved by r²SCAN's step from its k-point to the true top, and the gap of 4.9 eV is DD-RSH-CAM's by our DFT code. These values leave out spin–orbit coupling, which narrows the ground state's gap by 0.08 eV. DD-RSH-CAM's share of exact exchange falls from 100% at short range to 21% at long range, which is the inverse of the crystal's electronic permittivity, and is half way between at 0.3 Å. Where a band edge is made of d levels whose shell isn't full, DD-RSH-CAM's gap can be far too wide: by 1 to 3 eV in the monoxides from MnO to NiO (Liu et al., 2020, J. Phys.: Condens. Matter 32, 015502). In our tests it is 0.7 eV too wide in TiO₂, whose shell is empty, and in LiCoO₂, whose cobalt has no moment, it is 6.5 eV where HSE06 gives 4.2.", "The defect is neutral at every Fermi level, with no level found in the gap. No positive state was found to be stable in the gap. No negative state was found to be stable in the gap.", "Counting from the valence-band top, the study from r²SCAN's energies, in HSE06's gap of 3.2 eV, has no level in the gap.", "At a charge of 0, it has 2 Ir at 2.22 Å and 2 F at 2.64 Å, where F had 2 Ir at 2.01 Å and 2 F at 2.82 Å."], "on_the_method": {"known_error": "This sort of defect wasn't checked systematically, but donors' levels deeper than 0.1 eV were 0.4 eV from measured ones on average, and anion vacancies' 0.2 eV."}}, "run_times": {"this_property": ["Our DFT code, r²SCAN DFPT permittivity and Born charges with their ground state (8 atoms, 196 k-points, further k-points of its own for the field's response): 10 s on 16 vCPUs (AMD EPYC).", "Our DFT code, RPA@r²SCAN dielectric matrix at one q-point with its ground state (8 atoms, 9 k-points, 868 empty bands, 150 eV screening cutoff): 13 s on 4 vCPUs (AMD EPYC).", "Our DFT code, DD-RSH-CAM single point (8 atoms, 100 k-points): 15 s on 16 vCPUs (AMD EPYC).", "Our DFT code, DD-RSH-CAM's screened stand-in single point with band energies (8 atoms, 100 k-points, bands at 1 k-point): 32 s on 16 vCPUs (AMD EPYC).", "Our DFT code, r²SCAN single point (8 atoms, 100 k-points): 5 s on 4 vCPUs (AMD EPYC).", "Our DFT code, HSE06 single point with band energies (8 atoms, 100 k-points, bands at 1 k-point): 19 s on 16 vCPUs (AMD EPYC).", "Our DFT code, r²SCAN single point with band energies (8 atoms, 6×6×6 k-mesh, bands at 4 k-points): 7 s on 4 vCPUs (AMD EPYC).", "Our DFT code, r²SCAN DFPT Γ-point phonons, permittivity and Born charges with their ground state (8 atoms, 196 k-points, further k-points of its own for the field's response): 24 s on 16 vCPUs (Intel Xeon).", "pydefect, finite-size charge corrections, 13 runs: 2 to 4 s each on 4 vCPUs (AMD EPYC), summing to 39 s.", "Its runs, timed or not, include those on the perfect crystal, and the semilocal search for the defect's structures."]}}